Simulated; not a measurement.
{"material": "amorphous Ti₀.₆Zn₀.₄O₁.₆ on SiGe", "family": "amorphous insulators on silicon, germanium and other cubic channels", "design": {"channel": "SiGe", "host": "Ti", "guest": "Zn", "share": 0.4, "nitrogen": 0}, "what": "one periodic stack of amorphous Ti₀.₆Zn₀.₄O₁.₆ and SiGe(001), with two interfaces", "formula": "Ti30Zn20Ge44O96Si44", "method": "A stack is periodic, with two abrupt interfaces on SiGe(001), and has no native oxide, interlayer, hydrogen or fixed charge. The insulator has just enough extra anions to take the electrons of the faces' cut bonds. The channel is an unstrained, ordered cell of eight atoms, and not a random alloy. The insulator was melted and quenched between the faces by the learned potential PET-MAD, with every mass set to 25 u, under restraints that keep the channel whole, its back bonds free of anions, the anions apart and the film unpolarised. Then r²SCAN relaxed it for up to about eight steps at one k-point, with the channel's inner planes held, and lined up the two sides by the potentials at their atoms. The insulator's edges are medians over 6 cells of the glass alone, which PET-MAD quenched and r²SCAN relaxed. They are from PBE0 with 1/ε∞ of exact exchange, in one snapshot of PET-MAD's zero-point and 300 K vibrations. The channel's edges are HSE06's at r²SCAN's lattice, with the valence edge raised as spin–orbit coupling raises r²SCAN's. The code is our DFT code, but for the channel's lattice and spin–orbit shift and the glass's ε∞, which are VASP's.", "check_against_measurements": {"summary": "This method failed its check, against internal photoemission from one group on 12 channels and photoemission from seven groups on silicon. Between channels, a change in the insulator's conduction edge over the channel's valence edge was 0.68 eV off (root mean square), where 0.5 was allowed and predicting no change gives 0.70. A change of insulator was 0.69 eV off for electrons, against 0.64, and 0.87 for holes, against 0.92. Without silica, both were about twice as far off as predicting no change. Against internal photoemission, the conduction edges of insulators other than silica lay 0.5 eV too low on silicon, on average, and 0.5 eV too high on germanium. Barriers for holes were 0.7 eV too high on average, and Al₂O₃'s and HfO₂'s on silicon 0.9 to 2.3 eV too high. Nine of the alloy channels weren't compared, SiGe among them. The channel's gap, which the barrier for electrons subtracts, is unchecked, as are the density, the permittivity and the bonds.", "properties": {}}, "caveats": ["The potential feels no long-range field, and it sets where the ions near the interface end up, and so the interface's dipole. Melting eight pairs again in r²SCAN moved their mean barriers by up to 0.7 eV, and the standard errors leave that out.", "A stack has a gap if r²SCAN gives it over 0.3 eV at its one k-point. The others are averaged in, and the mean is unsound if they are the majority.", "By our own rule, a cell is partly crystallised if its cations' strongest Bragg peak is over half a perfect crystal's. Glassy ones have 0.15 to 0.4 of it, and some lie between.", "The hybrid's gaps of these glasses can miss those of real films by about 2 eV either way. Silica's is 9.9 eV against a measured 8.9 (Afanas'ev and Stesmans, 2000)."], "this_stack": {"electron_barrier_ev": 0.914, "hole_barrier_ev": 3.136, "r2scan_gap_at_one_k_point_ev": 0.864}, "mean_of_all_stacks": {"electron_barrier_ev": 0.916, "hole_barrier_ev": 3.134, "percent_with_a_gap": 100.0}, "partly_crystallised": false, "strongest_bragg_peak_of_the_cations": 0.173, "mean_atom_of_the_channel_faces": {"bonds_to_insulator_anions": 2.0, "bonds_to_insulator_cations": 0.062, "bonds_along_the_face": 0.0, "share_with_under_four_bonds": 0.0}, "largest_force_left_ev_angstrom": 0.093, "quench_ps": 15.3, "structure_from_learned_potential": {"lattice_angstrom": [[11.106, 0.0, 0.0], [0.0, 11.106, 0.0], [0.0, 0.0, 31.078]], "sites_fractional": [["Si", 0.9709, 0.9755, 0.4486], ["Ge", 0.2738, 0.2807, 0.4451], ["Si", 0.0244, 0.5341, 0.4529], ["Ge", 0.2356, 0.7505, 0.4489], ["Si", 0.5168, 0.0296, 0.4519], ["Ge", 0.7194, 0.2468, 0.4487], ["Si", 0.4828, 0.4848, 0.4472], ["Ge", 0.7589, 0.7621, 0.4451], ["Si", 0.117, 0.3851, 0.4055], ["Ge", 0.3815, 0.1273, 0.4029], ["Si", 0.112, 0.8766, 0.4024], ["Ge", 0.3796, 0.631, 0.4048], ["Si", 0.6112, 0.3775, 0.4001], ["Ge", 0.8738, 0.1292, 0.4065], ["Si", 0.6143, 0.8841, 0.405], ["Ge", 0.8818, 0.6219, 0.4032], ["Si", 0.002, 0.2514, 0.3604], ["Ge", 0.2449, 0.0019, 0.3596], ["Si", 0.0016, 0.7482, 0.357], ["Ge", 0.2472, 0.5053, 0.3592], ["Si", 0.5008, 0.248, 0.3559], ["Ge", 0.7468, 0.0032, 0.3593], ["Si", 0.5032, 0.7525, 0.3591], ["Ge", 0.7469, 0.5001, 0.3587], ["Si", 0.1223, 0.125, 0.3127], ["Ge", 0.3778, 0.375, 0.3127], ["Si", 0.1223, 0.625, 0.3127], ["Ge", 0.3778, 0.875, 0.3127], ["Si", 0.6223, 0.125, 0.3127], ["Ge", 0.8778, 0.375, 0.3127], ["Si", 0.6223, 0.625, 0.3127], ["Ge", 0.8778, 0.875, 0.3127], ["Si", 0.0027, 0.0, 0.268], ["Ge", 0.2472, 0.25, 0.268], ["Si", 0.0027, 0.5, 0.268], ["Ge", 0.2472, 0.75, 0.268], ["Si", 0.5027, 0.0, 0.268], ["Ge", 0.7472, 0.25, 0.268], ["Si", 0.5027, 0.5, 0.268], ["Ge", 0.7472, 0.75, 0.268], ["Si", 0.1223, 0.375, 0.2234], ["Ge", 0.3778, 0.125, 0.2234], ["Si", 0.1223, 0.875, 0.2234], ["Ge", 0.3778, 0.625, 0.2234], ["Si", 0.6223, 0.375, 0.2234], ["Ge", 0.8778, 0.125, 0.2234], ["Si", 0.6223, 0.875, 0.2234], ["Ge", 0.8778, 0.625, 0.2234], ["Si", 0.0027, 0.25, 0.1787], ["Ge", 0.2472, 0.0, 0.1787], ["Si", 0.0027, 0.75, 0.1787], ["Ge", 0.2472, 0.5, 0.1787], ["Si", 0.5027, 0.25, 0.1787], ["Ge", 0.7472, 0.0, 0.1787], ["Si", 0.5027, 0.75, 0.1787], ["Ge", 0.7472, 0.5, 0.1787], ["Si", 0.1223, 0.125, 0.134], ["Ge", 0.3778, 0.375, 0.134], ["Si", 0.1223, 0.625, 0.134], ["Ge", 0.3778, 0.875, 0.134], ["Si", 0.6223, 0.125, 0.134], ["Ge", 0.8778, 0.375, 0.134], ["Si", 0.6223, 0.625, 0.134], ["Ge", 0.8778, 0.875, 0.134], ["Si", 0.0038, 0.0008, 0.0873], ["Ge", 0.2437, 0.2488, 0.0874], ["Si", 0.005, 0.4995, 0.0894], ["Ge", 0.2414, 0.7508, 0.0884], ["Si", 0.5056, 0.9995, 0.0897], ["Ge", 0.7464, 0.2494, 0.0883], ["Si", 0.4981, 0.5097, 0.0908], ["Ge", 0.7428, 0.7495, 0.0899], ["Si", 0.1127, 0.3728, 0.0413], ["Ge", 0.3859, 0.1257, 0.0458], ["Si", 0.1154, 0.8684, 0.0408], ["Ge", 0.3787, 0.6352, 0.0446], ["Si", 0.6204, 0.388, 0.0487], ["Ge", 0.8784, 0.125, 0.0422], ["Si", 0.6133, 0.8669, 0.0443], ["Ge", 0.8806, 0.6291, 0.0487], ["Si", 0.9634, 0.2758, 0.9955], ["Ge", 0.2691, 0.9838, 0.0034], ["Si", 0.9666, 0.7598, 0.9973], ["Ge", 0.2686, 0.4844, 0.0034], ["Si", 0.4844, 0.2832, 0.0067], ["Ge", 0.7621, 0.972, 0.0027], ["Si", 0.4727, 0.7735, 0.9951], ["Ge", 0.764, 0.496, 0.0039], ["O", 0.2718, 0.57, 0.7541], ["O", 0.7013, 0.1934, 0.5849], ["O", 0.5435, 0.8584, 0.6676], ["O", 0.43, 0.8606, 0.5745], ["O", 0.1862, 0.944, 0.5635], ["O", 0.4685, 0.6574, 0.6166], ["Ti", 0.5408, 0.0487, 0.6714], ["Ti", 0.1368, 0.6396, 0.7289], ["Ti", 0.0335, 0.3579, 0.6976], ["O", 0.2492, 0.5241, 0.9483], ["O", 0.7047, 0.6532, 0.6526], ["O", 0.3831, 0.0533, 0.6904], ["O", 0.4457, 0.3559, 0.5696], ["Ti", 0.0747, 0.957, 0.7377], ["O", 0.947, 0.7114, 0.8736], ["O", 0.2303, 0.3001, 0.9088], ["O", 0.0934, 0.0275, 0.6855], ["Ti", 0.2989, 0.4389, 0.8959], ["O", 0.4876, 0.7737, 0.866], ["Ti", 0.7879, 0.5283, 0.6197], ["O", 0.4998, 0.0562, 0.7915], ["O", 0.345, 0.9708, 0.8515], ["Ti", 0.1826, 0.0294, 0.8209], ["O", 0.3794, 0.112, 0.5602], ["O", 0.2073, 0.0652, 0.9593], ["Ti", 0.4884, 0.3883, 0.7951], ["O", 0.9205, 0.8483, 0.7908], ["O", 0.6895, 0.7952, 0.8085], ["Zn", 0.2977, 0.2827, 0.5544], ["O", 0.5385, 0.2602, 0.8277], ["Zn", 0.5183, 0.2016, 0.5835], ["O", 0.3916, 0.4544, 0.6602], ["O", 0.3983, 0.3297, 0.7506], ["O", 0.9966, 0.2305, 0.9458], ["O", 0.1119, 0.3963, 0.7964], ["O", 0.7075, 0.6068, 0.742], ["Ti", 0.6266, 0.1641, 0.774], ["O", 0.8355, 0.5226, 0.8055], ["Ti", 0.0153, 0.5041, 0.5574], ["O", 0.4758, 0.4514, 0.9032], ["Zn", 0.0195, 0.992, 0.5659], ["O", 0.7524, 0.0909, 0.6589], ["Ti", 0.8471, 0.6036, 0.9075], ["O", 0.9652, 0.5024, 0.4997], ["Ti", 0.7016, 0.6187, 0.8076], ["O", 0.7078, 0.8392, 0.5851], ["Zn", 0.5011, 0.5037, 0.5875], ["O", 0.0432, 0.0628, 0.7907], ["O", 0.8517, 0.0351, 0.8786], ["Zn", 0.9122, 0.1069, 0.8275], ["Zn", 0.0787, 0.1796, 0.5123], ["Ti", 0.5512, 0.8213, 0.6097], ["O", 0.1631, 0.2711, 0.7142], ["O", 0.3807, 0.3902, 0.4637], ["O", 0.0367, 0.028, 0.49], ["O", 0.7623, 0.414, 0.6644], ["O", 0.5316, 0.2172, 0.6533], ["Ti", 0.6414, 0.7109, 0.7008], ["O", 0.6783, 0.5163, 0.5756], ["O", 0.1928, 0.2046, 0.6179], ["Ti", 0.0594, 0.2835, 0.6059], ["Ti", 0.3087, 0.8016, 0.8632], ["O", 0.7562, 0.0719, 0.7917], ["O", 0.611, 0.0943, 0.7229], ["Ti", 0.2135, 0.5348, 0.8141], ["O", 0.9164, 0.4688, 0.8989], ["O", 0.4401, 0.9719, 0.4895], ["Ti", 0.0178, 0.7614, 0.8259], ["O", 0.3681, 0.3616, 0.9931], ["O", 0.9106, 0.986, 0.6177], ["Zn", 0.6982, 0.4943, 0.5142], ["Ti", 0.711, 0.0669, 0.8984], ["O", 0.7088, 0.2404, 0.8966], ["Ti", 0.9439, 0.3968, 0.7975], ["Ti", 0.7415, 0.0229, 0.5968], ["Zn", 0.2298, 0.1322, 0.6724], ["O", 0.8645, 0.881, 0.4655], ["O", 0.6346, 0.3306, 0.7585], ["O", 0.2584, 0.8097, 0.5003], ["Ti", 0.428, 0.1145, 0.8436], ["O", 0.7063, 0.6117, 0.8701], ["O", 0.2867, 0.1695, 0.8164], ["Zn", 0.4196, 0.664, 0.7721], ["O", 0.3795, 0.8813, 0.9827], ["Ti", 0.7968, 0.923, 0.7634], ["Zn", 0.3948, 0.9695, 0.7464], ["Zn", 0.1319, 0.6439, 0.9222], ["Zn", 0.7489, 0.4376, 0.7272], ["O", 0.0329, 0.5261, 0.7143], ["Ti", 0.8119, 0.8411, 0.5341], ["O", 0.9064, 0.2804, 0.8352], ["O", 0.1475, 0.8609, 0.8376], ["O", 0.1249, 0.3779, 0.5602], ["O", 0.5601, 0.5428, 0.4847], ["O", 0.8558, 0.37, 0.9865], ["Zn", 0.8263, 0.2618, 0.5488], ["O", 0.7424, 0.7152, 0.5002], ["O", 0.8714, 0.864, 0.9838], ["O", 0.9923, 0.672, 0.9565], ["O", 0.1302, 0.6186, 0.5706], ["O", 0.7572, 0.33, 0.4967], ["O", 0.2285, 0.2345, 0.4974], ["Zn", 0.4421, 0.3184, 0.6912], ["O", 0.901, 0.9965, 0.7239], ["O", 0.2483, 0.7653, 0.9118], ["Ti", 0.3817, 0.609, 0.6653], ["O", 0.9631, 0.2283, 0.6596], ["O", 0.4806, 0.6523, 0.7106], ["Zn", 0.8723, 0.306, 0.8976], ["O", 0.745, 0.5713, 0.9546], ["O", 0.2177, 0.6523, 0.6723], ["O", 0.5483, 0.5481, 0.8012], ["O", 0.1088, 0.0948, 0.8724], ["O", 0.0777, 0.6358, 0.7942], ["O", 0.9826, 0.1743, 0.5626], ["O", 0.9047, 0.3449, 0.7429], ["O", 0.896, 0.3972, 0.5831], ["O", 0.1721, 0.5301, 0.8727], ["Zn", 0.5554, 0.6304, 0.9031], ["O", 0.5754, 0.0096, 0.6115], ["Zn", 0.7089, 0.2619, 0.6449], ["Ti", 0.1412, 0.1662, 0.9211], ["O", 0.1278, 0.6322, 0.4628], ["O", 0.3077, 0.6727, 0.8264], ["Ti", 0.9182, 0.0679, 0.6681], ["O", 0.442, 0.1862, 0.8975], ["O", 0.4583, 0.8332, 0.7782], ["O", 0.7927, 0.0069, 0.5402], ["O", 0.6988, 0.0223, 0.9542], ["O", 0.5266, 0.6988, 0.9571], ["O", 0.0865, 0.7978, 0.7273], ["Ti", 0.5515, 0.2991, 0.9072], ["Ti", 0.5507, 0.874, 0.826], ["O", 0.5661, 0.2658, 0.9641], ["O", 0.2284, 0.9784, 0.7631], ["O", 0.0787, 0.4192, 0.6445], ["O", 0.5882, 0.0084, 0.8635], ["Ti", 0.3415, 0.9628, 0.5414], ["O", 0.3432, 0.4256, 0.8308], ["O", 0.7138, 0.8459, 0.7243], ["Zn", 0.1405, 0.7747, 0.5446], ["Zn", 0.2336, 0.2838, 0.7718], ["Zn", 0.0942, 0.5974, 0.6331], ["O", 0.6163, 0.1298, 0.4669], ["O", 0.9278, 0.6053, 0.6083], ["O", 0.9629, 0.8201, 0.5471]]}, "structure_after_r2scan": {"lattice_angstrom": [[11.106, 0.0, 0.0], [0.0, 11.106, 0.0], [0.0, 0.0, 31.078]], "sites_fractional": [["Si", 0.9828, 0.976, 0.4467], ["Ge", 0.2804, 0.2771, 0.4384], ["Si", 0.0317, 0.5287, 0.4504], ["Ge", 0.2418, 0.7446, 0.4458], ["Si", 0.5178, 0.0208, 0.4455], ["Ge", 0.7241, 0.2305, 0.4468], ["Si", 0.4916, 0.4772, 0.4459], ["Ge", 0.7658, 0.7674, 0.4415], ["Si", 0.1212, 0.3827, 0.4034], ["Ge", 0.3856, 0.1252, 0.3984], ["Si", 0.1198, 0.874, 0.4014], ["Ge", 0.3875, 0.6276, 0.4048], ["Si", 0.6197, 0.3701, 0.4], ["Ge", 0.8805, 0.1255, 0.4051], ["Si", 0.6206, 0.8801, 0.4015], ["Ge", 0.8844, 0.6204, 0.4035], ["Si", 0.0029, 0.2516, 0.3589], ["Ge", 0.2459, 0.0006, 0.3575], ["Si", 0.0026, 0.748, 0.3567], ["Ge", 0.2513, 0.5061, 0.3584], ["Si", 0.5044, 0.2499, 0.3542], ["Ge", 0.7499, 0.0034, 0.3577], ["Si", 0.504, 0.7509, 0.3576], ["Ge", 0.7487, 0.4993, 0.3583], ["Si", 0.1223, 0.125, 0.3127], ["Ge", 0.3778, 0.375, 0.3127], ["Si", 0.1223, 0.625, 0.3127], ["Ge", 0.3778, 0.875, 0.3127], ["Si", 0.6223, 0.125, 0.3127], ["Ge", 0.8778, 0.375, 0.3127], ["Si", 0.6223, 0.625, 0.3127], ["Ge", 0.8778, 0.875, 0.3127], ["Si", 0.0027, 0.0, 0.268], ["Ge", 0.2472, 0.25, 0.268], ["Si", 0.0027, 0.5, 0.268], ["Ge", 0.2472, 0.75, 0.268], ["Si", 0.5027, 0.0, 0.268], ["Ge", 0.7472, 0.25, 0.268], ["Si", 0.5027, 0.5, 0.268], ["Ge", 0.7472, 0.75, 0.268], ["Si", 0.1223, 0.375, 0.2234], ["Ge", 0.3778, 0.125, 0.2234], ["Si", 0.1223, 0.875, 0.2234], ["Ge", 0.3778, 0.625, 0.2234], ["Si", 0.6223, 0.375, 0.2234], ["Ge", 0.8778, 0.125, 0.2234], ["Si", 0.6223, 0.875, 0.2234], ["Ge", 0.8778, 0.625, 0.2234], ["Si", 0.0027, 0.25, 0.1787], ["Ge", 0.2472, 0.0, 0.1787], ["Si", 0.0027, 0.75, 0.1787], ["Ge", 0.2472, 0.5, 0.1787], ["Si", 0.5027, 0.25, 0.1787], ["Ge", 0.7472, 0.0, 0.1787], ["Si", 0.5027, 0.75, 0.1787], ["Ge", 0.7472, 0.5, 0.1787], ["Si", 0.1223, 0.125, 0.134], ["Ge", 0.3778, 0.375, 0.134], ["Si", 0.1223, 0.625, 0.134], ["Ge", 0.3778, 0.875, 0.134], ["Si", 0.6223, 0.125, 0.134], ["Ge", 0.8778, 0.375, 0.134], ["Si", 0.6223, 0.625, 0.134], ["Ge", 0.8778, 0.875, 0.134], ["Si", 0.0039, 0.9995, 0.0874], ["Ge", 0.2443, 0.2467, 0.0885], ["Si", 0.004, 0.4981, 0.0899], ["Ge", 0.2437, 0.7494, 0.0893], ["Si", 0.5043, 0.0013, 0.0893], ["Ge", 0.7468, 0.2492, 0.088], ["Si", 0.5004, 0.508, 0.0909], ["Ge", 0.7437, 0.7488, 0.0901], ["Si", 0.1102, 0.3653, 0.0429], ["Ge", 0.3816, 0.1263, 0.0442], ["Si", 0.1162, 0.8645, 0.0417], ["Ge", 0.382, 0.6344, 0.0449], ["Si", 0.6198, 0.3869, 0.0471], ["Ge", 0.8773, 0.1221, 0.0414], ["Si", 0.6151, 0.8682, 0.0446], ["Ge", 0.8797, 0.6257, 0.0481], ["Si", 0.9645, 0.2698, 0.9948], ["Ge", 0.2695, 0.9748, 0.004], ["Si", 0.9684, 0.7575, 0.9979], ["Ge", 0.2624, 0.4831, 0.0096], ["Si", 0.4786, 0.2856, 0.0061], ["Ge", 0.763, 0.9686, 0.002], ["Si", 0.4791, 0.7723, 0.9961], ["Ge", 0.7668, 0.4923, 0.002], ["O", 0.3052, 0.5454, 0.75], ["O", 0.7305, 0.1696, 0.5844], ["O", 0.5741, 0.8392, 0.6646], ["O", 0.4591, 0.8435, 0.567], ["O", 0.209, 0.925, 0.5611], ["O", 0.4894, 0.6489, 0.6162], ["Ti", 0.568, 0.0177, 0.6689], ["Ti", 0.169, 0.6126, 0.7282], ["Ti", 0.0643, 0.3321, 0.6954], ["O", 0.2246, 0.5227, 0.9553], ["O", 0.7371, 0.6244, 0.6514], ["O", 0.411, 0.0254, 0.6872], ["O", 0.5031, 0.334, 0.5573], ["Ti", 0.1066, 0.9347, 0.7354], ["O", 0.0038, 0.6798, 0.8733], ["O", 0.2413, 0.2712, 0.9174], ["O", 0.1236, 0.0004, 0.6818], ["Ti", 0.305, 0.4198, 0.9158], ["O", 0.5171, 0.7636, 0.8626], ["Ti", 0.8164, 0.4954, 0.6171], ["O", 0.5282, 0.0249, 0.7878], ["O", 0.3679, 0.9511, 0.8478], ["Ti", 0.2093, 0.0102, 0.8194], ["O", 0.407, 0.0936, 0.5531], ["O", 0.2001, 0.0386, 0.9575], ["Ti", 0.5289, 0.3615, 0.7868], ["O", 0.9393, 0.8043, 0.7894], ["O", 0.7111, 0.7778, 0.8023], ["Zn", 0.3659, 0.2616, 0.5325], ["O", 0.5656, 0.2294, 0.8202], ["Zn", 0.5457, 0.1671, 0.5819], ["O", 0.4357, 0.4353, 0.6509], ["O", 0.4398, 0.2978, 0.7419], ["O", 0.9994, 0.2186, 0.9458], ["O", 0.1425, 0.3696, 0.7961], ["O", 0.7452, 0.5856, 0.74], ["Ti", 0.6574, 0.1369, 0.7706], ["O", 0.8676, 0.503, 0.8057], ["Ti", 0.0335, 0.4823, 0.5547], ["O", 0.4699, 0.417, 0.9038], ["Zn", 0.0416, 0.9723, 0.559], ["O", 0.7835, 0.0621, 0.657], ["Ti", 0.8766, 0.5944, 0.9082], ["O", 0.9834, 0.4856, 0.4974], ["Ti", 0.7357, 0.6005, 0.8042], ["O", 0.7344, 0.8217, 0.5832], ["Zn", 0.5225, 0.4722, 0.5956], ["O", 0.0627, 0.0253, 0.7897], ["O", 0.8712, 0.0307, 0.8798], ["Zn", 0.9391, 0.0865, 0.8268], ["Zn", 0.104, 0.1775, 0.5131], ["Ti", 0.5749, 0.808, 0.6046], ["O", 0.1938, 0.2473, 0.7126], ["O", 0.3848, 0.3838, 0.4616], ["O", 0.0484, 0.0291, 0.4884], ["O", 0.7953, 0.385, 0.6632], ["O", 0.5593, 0.1896, 0.6479], ["Ti", 0.675, 0.6867, 0.6978], ["O", 0.6924, 0.4838, 0.5789], ["O", 0.2254, 0.1808, 0.6177], ["Ti", 0.0965, 0.2596, 0.6041], ["Ti", 0.3389, 0.7783, 0.859], ["O", 0.7868, 0.0443, 0.7882], ["O", 0.6383, 0.0698, 0.7194], ["Ti", 0.2538, 0.5002, 0.8146], ["O", 0.9348, 0.4547, 0.9006], ["O", 0.4377, 0.9574, 0.4812], ["Ti", 0.0543, 0.7314, 0.8215], ["O", 0.3716, 0.3738, 0.9871], ["O", 0.9406, 0.9619, 0.6139], ["Zn", 0.6497, 0.4131, 0.5225], ["Ti", 0.7261, 0.0575, 0.8968], ["O", 0.7201, 0.2321, 0.8968], ["Ti", 0.9764, 0.3754, 0.7965], ["Ti", 0.7713, 0.0013, 0.5956], ["Zn", 0.2595, 0.1067, 0.6715], ["O", 0.8764, 0.8811, 0.4624], ["O", 0.6761, 0.3028, 0.755], ["O", 0.274, 0.7944, 0.4979], ["Ti", 0.4549, 0.094, 0.8396], ["O", 0.7443, 0.6199, 0.8687], ["O", 0.3138, 0.1495, 0.8139], ["Zn", 0.4507, 0.6354, 0.7708], ["O", 0.3804, 0.874, 0.9827], ["Ti", 0.8288, 0.8941, 0.7604], ["Zn", 0.419, 0.9449, 0.7434], ["Zn", 0.1384, 0.6462, 0.9185], ["Zn", 0.7862, 0.4157, 0.7251], ["O", 0.0646, 0.5002, 0.7123], ["Ti", 0.831, 0.8288, 0.53], ["O", 0.9317, 0.2613, 0.8346], ["O", 0.1802, 0.8355, 0.8316], ["O", 0.141, 0.3542, 0.5557], ["O", 0.5705, 0.5218, 0.4853], ["O", 0.8588, 0.3658, 0.9852], ["Zn", 0.8536, 0.236, 0.5468], ["O", 0.7379, 0.7296, 0.496], ["O", 0.872, 0.8596, 0.9837], ["O", 0.9963, 0.6737, 0.9559], ["O", 0.1533, 0.5949, 0.5675], ["O", 0.763, 0.2956, 0.4977], ["O", 0.2518, 0.2139, 0.4904], ["Zn", 0.4719, 0.2948, 0.6832], ["O", 0.9344, 0.9659, 0.7208], ["O", 0.2762, 0.7409, 0.9072], ["Ti", 0.4114, 0.5916, 0.6637], ["O", 0.9947, 0.2022, 0.6578], ["O", 0.5131, 0.6288, 0.7084], ["Zn", 0.8849, 0.293, 0.8954], ["O", 0.7569, 0.5671, 0.9513], ["O", 0.247, 0.6267, 0.6696], ["O", 0.5879, 0.5234, 0.7985], ["O", 0.1291, 0.079, 0.8685], ["O", 0.1139, 0.6028, 0.7927], ["O", 0.0092, 0.1538, 0.563], ["O", 0.9388, 0.3226, 0.7422], ["O", 0.9135, 0.3764, 0.5803], ["O", 0.2193, 0.4919, 0.8736], ["Zn", 0.6121, 0.669, 0.9057], ["O", 0.5989, 0.9889, 0.608], ["Zn", 0.7378, 0.2335, 0.6445], ["Ti", 0.141, 0.1445, 0.9206], ["O", 0.1333, 0.6288, 0.4603], ["O", 0.3407, 0.6433, 0.8248], ["Ti", 0.952, 0.0402, 0.6649], ["O", 0.4651, 0.158, 0.8943], ["O", 0.4764, 0.8073, 0.7755], ["O", 0.8177, 0.9936, 0.5387], ["O", 0.7027, 0.0101, 0.9517], ["O", 0.5396, 0.7027, 0.9575], ["O", 0.1258, 0.7748, 0.7297], ["Ti", 0.5594, 0.2788, 0.909], ["Ti", 0.5767, 0.8596, 0.8198], ["O", 0.5624, 0.2472, 0.9657], ["O", 0.2561, 0.9729, 0.7601], ["O", 0.1093, 0.3955, 0.6423], ["O", 0.6157, 0.9915, 0.859], ["Ti", 0.3591, 0.9419, 0.536], ["O", 0.3807, 0.3958, 0.8132], ["O", 0.7476, 0.8238, 0.7192], ["Zn", 0.1585, 0.7514, 0.5419], ["Zn", 0.2753, 0.2684, 0.7685], ["Zn", 0.1228, 0.5746, 0.63], ["O", 0.6158, 0.1179, 0.4638], ["O", 0.9547, 0.5795, 0.6058], ["O", 0.9846, 0.8002, 0.5404]]}, "definitions": "The barrier for holes is the channel's valence edge less the insulator's, and that for electrons is the insulator's conduction edge less the channel's. By our own rule, the glass's valence edge passes over one filled level for every 20 anions, which in oxides usually puts it 0.2 to 0.7 eV under the highest, and with nitrogen can put it further. Its conduction edge passes over up to as many empty levels that are spread over fewer than ten atoms.", "run_times": ["r²SCAN and HSE06 on the channel's crystal in our DFT code (8 atoms): 40 s on 16 vCPUs (AMD EPYC).", "melt, quench and vibrations of the glass with PET-MAD, 6 runs (117 atoms): 964 to 1,126 s each on 4 vCPUs (Intel Xeon).", "r²SCAN relaxation of the glass in our DFT code, 6 runs (117 atoms): 205 to 996 s each on 16 vCPUs (AMD EPYC, Intel Xeon).", "levels of the glass in our DFT code, once with HSE06 and twice with dielectric-dependent PBE0, 6 runs (117 atoms): 366 to 647 s each on 16 vCPUs (AMD EPYC, Intel Xeon).", "melt and quench of the insulator on the channel with PET-MAD, 10 runs (234 atoms): 597 to 1,031 s each on 16 vCPUs (AMD EPYC, Intel Xeon).", "r²SCAN relaxation of the stack in our DFT code, 10 runs (234 atoms): 188 to 335 s each on 16 vCPUs (AMD EPYC)."]}